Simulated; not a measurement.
{"formula": "Mg2Hg2RuO6", "space_group": "C2/m", "property": "Mössbauer parameters", "of": {"nucleus": "99Ru"}, "method": {"name": "r²SCAN", "program": "dft", "known_error": "In our tests its isomer shifts missed 11 measured ones by 0.06 mm/s on average, of a range of 1.9."}, "notes": ["The parameters are for atoms at rest. Velocities are for the γ ray of 89.4 keV. The coupling is eQVzz, for the excited level's tabulated quadrupole moment Q of +231 mb (Stone, IAEA, INDC(NDS)-0833, 2021).", "The hyperfine field rests on the calculated magnetic order, leaves out its orbital and dipolar parts, which can be as large, and isn't given as a value. In our tests on two oxides, with parallel spins, it was 0.9 and 2.9 times the measured one.", "The isomer shift is against Ru metal, from the density at the nucleus by a straight line that is fitted to the measured shifts of 11 sites. Four of those are complex ions, which we calculated in salts of our own choice. We haven't compared this nucleus's calculated couplings with measured ones.", "Spin–orbit coupling is left out, which can move the gradients at and beside Hg. In our tests it moved some heavy elements' by next to nothing, and Bi's in Bi₂Se₃ by over half.", "The gradients are those of the magnetic state, whose order, uneven filling of the orbitals or slight distortion can give a site a gradient or an asymmetry that the structure's symmetry forbids.", "The gradient at Ru depends on how its open d shell is filled, which spin–orbit coupling, left out here, can change. In our tests on four salts of Fe with nearly degenerate d orbitals, the splittings were mostly 1.6 to 3 times too large.", "The remaining notes are on the crystal's structure and ground state.", "The magnetic orders were compared without spin–orbit coupling, which is strong on Ru, and can change which is lowest.", "r²SCAN can choose the wrong magnetic order, or give one to a crystal that really has none."], "caution": "The crystal's structure or ground state is in some doubt; see the notes after the results.", "structure": {"cell": {"a": 5.327, "b": 9.326, "c": 6.071, "beta": 97.95}, "sites": [["Mg", "4g", 0, 0.341, 0], ["Hg", "4h", 0, 0.1634, 0.5], ["Ru", "2a", 0, 0, 0], ["O", "4i", 0.3328, 0, 0.1652], ["O", "8j", 0.1294, 0.1667, 0.8252]], "relaxed_in": "r²SCAN", "starting_structure": "a calculated one from the Alexandria database"}, "values": {"sites": {"Ru": {"isomer_shift_mm_per_s": -0.28, "quadrupole_coupling_mm_per_s": -0.24, "Vzz_1e21_V_per_m2": -3.09, "asymmetry": 0.32, "Vzz_axis": "at 31° to its shortest bond (to O)", "contact_hyperfine_field_T": null}}}, "ground_state": {"method": "r²SCAN", "program": "dft", "energy_above_hull_meV_per_atom": 44, "magnetic_order": "antiferromagnetic"}, "notes_on_the_results": {"notes": ["At Ru the calculation gives a contact hyperfine field of size 33.4 T.", "By Löwdin's projections, Ru's d orbitals hold 6.22 electrons, and dxy + dx²−y² − (dxz + dyz)/2 − dz² is +0.14, with z along the axis of Vzz. These counts move charge from anions to cations, so they compare only between sites with like neighbours, and to about 0.03 electron. A positive imbalance makes Vzz more positive, but uneven p orbitals, which aren't counted, often outweigh it.", "The remaining notes are on the crystal's structure and ground state.", "Without a U, the gap in r²SCAN of a compound with moments on an open d shell can be several times too narrow."]}, "run_times": {"this_property": ["r²SCAN single point with electric field gradients (22 atoms, 144 k-points, spin-polarised): 32 s on 16 vCPUs (Intel Xeon).", "r²SCAN single point (22 atoms, 144 k-points, spin-polarised): 42 s on 16 vCPUs (Intel Xeon).", "Together these used 20 vCPU-minutes."]}}